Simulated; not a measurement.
{"formula": "GdNi2As2", "space_group": "I4/mmm", "property": "altermagnetism and spin splitting", "method": {"name": "r²SCAN", "program": "dft", "known_error": "Its classing of a given order agreed with a second analysis for all 137 antiferromagnets in our tests, so it is as sure as the calculated order and structure."}, "notes": ["In the calculated order, spins are opposed in half of the Gd–Gd pairs at 4.03 Å and in 2/3 at 5.70 Å. The real crystal's pattern can be another.", "The remaining notes are on the crystal's structure and ground state.", "A real form can lie above another if it is made at high pressure or temperature. DFT can also misrank two forms, as r²SCAN puts rutile above anatase, and hcp Co above bcc.", "r²SCAN can choose the wrong magnetic order in a metal."], "caution": "The crystal's structure or ground state is in some doubt; see the notes after the results.", "structure": {"cell": {"a": 4.035, "c": 9.872}, "sites": [["Gd", "2a", 0, 0, 0], ["Ni", "4d", 0, 0.5, 0.25], ["As", "4e", 0, 0, 0.3694]], "relaxed_in": "r²SCAN", "starting_structure": "a calculated one from the Materials Project"}, "values": {"is_altermagnet": false, "largest_spin_moment_within_a_sphere_μB": 7.07}, "ground_state": {"method": "r²SCAN", "program": "dft", "energy_above_hull_meV_per_atom": 44, "magnetic_order": "antiferromagnetic"}, "notes_on_the_results": {"notes": ["It isn't an altermagnet, since a translation takes one spin's atoms to the other's, which makes the two spins' bands the same at every k-point. None of the orders that were searched is one.", "The remaining notes are on the crystal's structure and ground state.", "Another structure of this formula, one built by analogy with a form of SmNi₂As₂, in space group P4/nmm, lies 24 meV per atom below the crystal."]}}